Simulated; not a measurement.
{"formula": "Co2Sn3", "space_group": "P6_3/mmc", "property": "relaxed structure and formation energy", "method": {"name": "r²SCAN", "program": "dft", "known_error": "On magnetic metals in our tests, it missed measured formation enthalpies by 0.08 eV per atom and volumes by 2% on average. Its competing phases and elements may have used any of our builds. Put on one zero, their energies agreed within 0.13 meV per atom in nine of ten, but about one magnetic run in fifty ended in another state."}, "notes": ["A learned potential took the relaxation's first steps, and DFT finished it. No distortion of lower symmetry was looked for, except any that an order of spins or orbitals brings, so the crystal may be unstable against one.", "The values with spin–orbit coupling rest on a further run, with no atom moved and the spins started along c. All the others leave it out.", "The hull is built from a list of measured and predicted phases of these elements, in the same method. Most of those were relaxed by a learned potential and then loosely by DFT, which in a few left the potential's cell as it was.", "In our tests the cohesive energies of 22 transition metals missed by 0.4 eV per atom on average, and a compound carries its elements' errors in proportion.", "The states at the Fermi level are averaged over about 0.1 eV.", "A label such as Sn1 counts that element's sites, in the structure's order.", "The formation energy is relative to ferromagnetic fcc Co (lower in r²SCAN than its usual form) and grey Sn.", "r²SCAN puts the magnetic metals Cr, Fe and Co too low in energy beside many of their compounds, so one that has been made can seem unstable, most of all where that element is among its competing phases. In our tests, the formation energies of CoSb, Co₂P, Zr₂Co, HfCo₂, FeGe, FeSi and Cr₃Si lay about 0.1 to 0.2 eV per atom above measured ones, but those of Pt's alloys with Cr or Fe (CrPt₃, FePt, FePt₃ and Fe₃Pt) lay about as far below. r²SCAN puts grey tin, the reference for Sn, about 0.1 eV per atom too far below white tin, the metal (against the real difference in Mehl et al., arXiv:2010.07168). So a metal's formation energy can be about 0.1 eV too high for each Sn atom, as our fit to measured intermetallics also finds, with a wide scatter. That changes its energy above the hull only where elemental Sn is a competing phase.", "r²SCAN can give a metal moments that are too large, or that the real one lacks, and can choose the wrong order."], "values": {"formation_energy_eV_per_atom": 0.089, "energy_above_hull_meV_per_atom": 89, "cohesive_energy_eV_per_atom": 3.76, "band_gap_eV": 0.0, "states_at_fermi_level_per_eV_per_atom": 0.34, "unenhanced_sommerfeld_coefficient_mJ_per_K2_per_mol_of_atoms": 0.79, "density_g_per_cm3": 8.35, "volume_Å3_per_atom": 18.84, "magnetic_order": "antiferromagnetic", "kind_of_order_is_decided_in_this_method": true, "net_moment_μB_per_formula_unit": 0.0, "formation_energy_with_spin_orbit_eV_per_atom": 0.091, "band_gap_with_spin_orbit_eV": 0.0, "states_at_fermi_level_with_spin_orbit_per_eV_per_atom": 0.34, "dimensions_of_bonding": 3, "is_polar": false, "nearest_neighbours_Å": {"Co–Co": 2.34, "Co–Sn": 2.64}, "neighbours": {"Co": "1 Co at 2.34 Å and 7 Sn (3 at 2.64, 3 at 2.69 and 1 at 2.80 Å)", "Sn1": "6 Co at 2.69 Å and 6 Sn at 3.29 Å", "Sn2": "4 Co (3 at 2.64 and 1 at 2.80 Å) and 6 Sn (3 at 2.98 and 3 at 3.29 Å)"}, "lowest_mixture_of_other_formulas": [{"formula": "Sn", "share_of_atoms": 0.6}, {"formula": "Co", "share_of_atoms": 0.4}], "energy_above_that_mixture_meV_per_atom": 89}, "structure": {"cell": {"a": 4.19, "c": 12.395}, "sites": [["Co", "4f", "1/3", "2/3", 0.1556], ["Sn", "2b", 0, 0, 0.25], ["Sn", "4f", "1/3", "2/3", 0.5701]], "relaxed_in": "r²SCAN", "before_relaxation": {"source": "a calculated one from the Alexandria database", "space_group": "P6_3/mmc", "cell": {"a": 4.128, "c": 12.754}, "sites": [["Co", "4f", "1/3", "2/3", 0.1527], ["Sn", "2b", 0, 0, 0.25], ["Sn", "4f", "1/3", "2/3", 0.5706]]}}, "notes_on_the_results": {"notes": ["Another structure of this formula, one from Alexandria in space group C2/c, lies 50 meV per atom above the crystal."]}, "run_times": {"relaxation_and_ground_state": ["The learned potential PET-OMat, first guess at the structure, which DFT may not use (10 atoms): 9 s on 4 vCPUs (AMD EPYC).", "r²SCAN single point, 6 runs (10 atoms): from 10 s (400 k-points, light settings) to 51 s (576 k-points, spin-polarised) on 4 vCPUs (AMD EPYC), summing to 2.4 min.", "r²SCAN single point, 5 runs (spin-polarised, light settings): from 14 s (10 atoms, 400 k-points) to 32 s (20 atoms, 200 k-points) on 16 vCPUs (AMD EPYC), summing to 1.9 min.", "r²SCAN relaxation, 4 runs (10 atoms, spin-polarised): from 14 s (243 k-points, 6 steps) to 22 s (576 k-points, 5 steps) on 16 vCPUs (AMD EPYC), summing to 69 s.", "r²SCAN single point (10 atoms, 400 k-points, spin-polarised, light settings): 2.9 min on 4 vCPUs (AMD EPYC).", "r²SCAN single point (10 atoms, 400 k-points, spin-polarised, light settings): 45 s on 16 vCPUs (AMD EPYC).", "r²SCAN single point with band energies (10 atoms, 576 k-points, bands at 128 k-points, spin-polarised): 33 s on 16 vCPUs (AMD EPYC).", "r²SCAN single point with density of states (10 atoms, 147 k-points, 1,176-point k-mesh for the density of states, spin-polarised): 20 s on 16 vCPUs (AMD EPYC).", "r²SCAN+SOC single point with density of states (10 atoms, 147 k-points, 1,176-point k-mesh for the density of states): 38 s on 16 vCPUs (AMD EPYC).", "Together these used 1.8 vCPU-hours."]}}